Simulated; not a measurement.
{"formula": "Mn3SBr7", "space_group": "P3", "property": "band gap", "method": {"name": "HSE06, without phonons or spin–orbit coupling", "program": "dft", "known_error": "In our tests on 44 magnetic insulators of 3d metals, HSE06 missed the measured gap, mostly an edge of absorption, by 0.7 eV on average, and was usually too wide."}, "notes": ["The least direct gap is taken within one spin.", "HSE06's band edges were sought on its k-mesh, at points where the ground state's bands lie at or near their edges, and where its own levels pointed to a narrower gap. So a place that symmetry doesn't fix is usually taken from those bands, and is only rough.", "HSE06 can hold up moments and open a false gap in a compound that is really a metal, as many with one d electron or a mixed valence are.", "Coordinates of k are in the reciprocal axes of the conventional cell.", "The remaining notes are on the crystal's structure and ground state.", "r²SCAN+U+rVV10 can choose the wrong magnetic order, or give one to a crystal that really has none."], "values": {"band_gap_eV": 0.81, "gap_type": "indirect", "valence_top_at": "Γ", "conduction_bottom_at": "near k = (0.33, 0.33, 0.23)", "least_direct_gap_eV": 1.07, "least_direct_gap_at": "near k = (0.33, 0.33, 0.18)", "sizes_of_the_largest_moments_within_atomic_spheres_μB": {"Mn": 3.98, "S": 0.41}}, "structure": {"cell": {"a": 7.402, "c": 5.942}, "sites": [["Mn", "3d", 0.1535, 0.3218, 0], ["S", "1a", 0, 0, 0.7958], ["Br", "1b", "1/3", "2/3", 0.2387], ["Br", "3d", 0.0028, 0.5345, 0.7541], ["Br", "3d", 0.3293, 0.1448, 0.2605]], "relaxed_in": "r²SCAN+U+rVV10 (U = 1.7 eV on Mn)", "starting_structure": "a calculated one from the Alexandria database"}, "ground_state": {"method": "r²SCAN+U+rVV10", "program": "dft", "energy_above_hull_meV_per_atom": 180, "band_gap_eV": 0.23, "magnetic_order": "ferromagnetic"}, "notes_on_the_results": {"notes": ["Both edges belong to the majority spin."]}, "run_times": {"this_property": ["HSE06 single point with band energies, 4 runs (11 atoms, 36 k-points, spin-polarised): from 89 s (bands at 8 k-points) to 4.7 min (bands at 20 k-points) on 16 vCPUs (Intel Xeon), summing to 11 min.", "PBEsol+U single point, 2 runs (11 atoms, 9 k-points, spin-polarised): 6 to 7 s each on 4 vCPUs (Intel Xeon).", "PBEsol+U search for the lowest filling of the orbitals (11 atoms, 9 k-points, spin-polarised, light settings): 7 s on 4 vCPUs (Intel Xeon).", "Together these used 2.9 vCPU-hours."]}}